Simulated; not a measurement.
{"material": "amorphous Si₈₁Ca₁₉ oxynitride with 57% N", "family": "silicate glasses and oxynitrides", "design": {"base": "Si", "second": "Ca", "second_percent": 19, "third": null, "third_percent": 0, "fourth": null, "fourth_percent": 0, "nitrogen": 57}, "nominal_atomic_percent": {"Ca": 7.89, "N": 33.33, "O": 25.15, "Si": 33.63}, "method": "One cell of this glass, which learned potentials quenched from the melt and DFT then relaxed. One cell's values scatter about the glass's. Springs kept the hot anions from pairing. So fast a quench leaves more disorder than a real glass has, and the composition may really crystallise or unmix. VASP then calculated the cells in r²SCAN+rVV10 at one k-point, without spin. A cell counts as relaxed if no force is over 0.15 eV/Å. A learned potential proposes how the ions follow a strain or a field, and directions in which it slides are pinned. That can leave one cell's modulus a fifth too high. The moduli are Voigt's averages, an upper bound. Neighbours are counted within 1.32 times the cation's usual distance to its three nearest anions, and their means are over the cations. The mean bond length averages each kind of bond's median. The formation energy is from the elements' crystals and molecules, whose runs had their own cutoff and k-meshes, with no correction. The electrons' responses are plain r²SCAN's. The spectrum is of independent electrons on a finer mesh, with the empty bands raised by HSE06's shift. Tauc's line is fitted where α is 30,000 to 200,000 per cm, and no gap is given where it ends well below the cells' lowest transitions. The index is at 633 nm, from ε∞ in a finite field, with that spectrum's dispersion.", "check_against_measurements": {"summary": "Against measurements on dense films and bulk glasses of oxides and oxynitrides, this method's mean error, and its root-mean-square error in a change, were: density 1% low and 5% (45 cases); Young's modulus 18% low and 21% (29 cases); index 1% high and 3% (34 cases); dielectric constant κ 3% low and 37% (76 cases); Tauc gap 13% low and 23% (31 cases, and 1 with no value). Over amorphous materials of all sorts, they were 1% high and 2% for 50 bond lengths, and 1% high and 13% for 53 coordination numbers. No formation energy or thermal conductivity was compared.", "properties": {"density": {"bar": "met", "least_change_taken_as_resolved": "12%"}, "Young's modulus": {"bar": "missed, with an error in a change of 21% (23% among films), against a bar of 11% and 64% for predicting no change", "least_change_taken_as_resolved": "26%"}, "refractive index": {"bar": "missed, with an error in a change of 4.1% among films, against a bar of 3.5% and 19% for predicting no change", "least_change_taken_as_resolved": "7%"}, "dielectric constant κ": {"bar": "missed, with an error in a change of 37% (45% among films), against a bar of 15% and 90% for predicting no change", "least_change_taken_as_resolved": "57%"}, "Tauc gap": {"bar": "missed, with an error in a change of 23%, against a bar of 9% and 39% for predicting no change", "least_change_taken_as_resolved": "26%"}, "mean bond length": {"bar": "missed, with an error in a change of 2.7% among films, against a bar of 2% and 22% for predicting no change", "least_change_taken_as_resolved": "4%"}, "mean coordination number": {"bar": "missed, with an error in a change of 13% (15% among films), against a bar of 10% and 69% for predicting no change", "least_change_taken_as_resolved": "17%"}}}, "atoms_in_the_cell": {"Ca": 8, "N": 34, "O": 25, "Si": 34}, "density_g_per_cm3": 2.905, "youngs_modulus_gpa": 164.616, "mean_coordination": 4.595, "mean_bond_length_angstrom": 1.937, "formation_energy_ev_per_atom": -1.919, "bulk_modulus_gpa": 109.445, "shear_modulus_gpa": 65.882, "failures": [], "structure_from_the_learned_potential": {"cubic_cell_side_angstrom": 10.729, "positions_angstrom": {"Ca": [[5.83, 0.518, 6.959], [4.668, 6.446, 4.977], [9.456, 2.03, 1.233], [2.393, 7.055, 2.464], [8.62, 1.935, 5.788], [2.388, 5.797, 9.245], [8.302, 7.637, 7.792], [1.857, 10.325, 1.509]], "N": [[10.284, 6.375, 5.703], [9.338, 0.489, 10.022], [7.746, 2.964, 10.33], [8.384, 4.299, 1.916], [5.94, 9.077, 0.354], [1.782, 7.978, 6.522], [0.197, 7.346, 8.77], [7.802, 2.328, 7.921], [8.5, 5.185, 7.608], [5.525, 4.196, 1.217], [4.391, 6.417, 7.734], [8.248, 8.724, 9.72], [6.302, 1.903, 4.896], [3.734, 0.934, 8.185], [7.027, 6.645, 1.137], [10.36, 0.373, 5.35], [8.712, 9.043, 4.38], [3.677, 8.886, 1.671], [8.525, 9.159, 1.639], [7.173, 6.963, 5.609], [3.599, 8.553, 4.299], [9.839, 2.371, 3.518], [1.048, 10.157, 8.194], [10.619, 5.004, 3.417], [2.169, 5.977, 4.614], [4.386, 2.364, 3.001], [0.089, 9.249, 0.04], [8.026, 4.238, 4.776], [1.144, 5.08, 7.215], [2.601, 4.022, 2.685], [6.244, 8.27, 3.123], [6.97, 1.852, 2.067], [1.694, 2.187, 7.475], [6.096, 4.542, 6.378]], "O": [[9.704, 6.629, 0.618], [5.215, 10.657, 3.31], [5.351, 4.458, 4.019], [6.731, 0.303, 9.328], [8.61, 6.694, 3.245], [9.919, 8.857, 6.832], [1.56, 6.893, 0.358], [3.739, 8.58, 9.451], [3.994, 3.779, 7.762], [4.255, 9.004, 6.835], [7.923, 10.461, 6.512], [4.418, 5.947, 2.471], [0.4, 3.242, 0.48], [4.565, 6.705, 0.084], [0.059, 7.917, 3.206], [1.272, 0.925, 10.263], [2.467, 10.56, 5.955], [6.1, 8.597, 8.367], [10.179, 3.508, 6.482], [6.232, 4.689, 8.961], [2.605, 1.754, 1.22], [1.688, 1.245, 3.466], [2.676, 3.216, 9.775], [10.518, 10.554, 2.705], [1.595, 3.365, 5.02]], "Si": [[7.504, 7.831, 4.233], [6.968, 8.36, 1.524], [4.379, 8.372, 0.232], [5.474, 5.886, 1.172], [0.245, 10.611, 9.616], [0.592, 8.564, 7.655], [6.339, 3.56, 4.968], [9.124, 9.583, 0.066], [5.818, 1.463, 3.261], [9.21, 3.907, 3.453], [6.991, 3.269, 1.199], [7.604, 3.808, 8.717], [0.066, 1.065, 3.92], [4.571, 8.034, 8.102], [9.253, 9.938, 5.789], [1.547, 4.573, 3.902], [2.756, 2.287, 2.757], [1.664, 2.442, 0.068], [3.184, 2.505, 8.353], [8.528, 5.963, 1.54], [2.232, 0.517, 7.426], [4.44, 4.108, 2.665], [0.194, 7.465, 10.459], [7.564, 5.37, 6.038], [1.351, 6.404, 6.007], [2.984, 9.026, 5.766], [6.758, 9.41, 9.629], [1.094, 3.413, 6.549], [4.647, 9.153, 3.126], [9.632, 9.194, 2.967], [10.164, 6.548, 3.986], [10.093, 5.117, 6.922], [5.152, 4.927, 7.743], [7.937, 1.45, 9.372]]}}, "structure_relaxed_by_dft": {"cubic_cell_side_angstrom": 10.714, "positions_angstrom": {"Ca": [[5.828, 0.538, 6.95], [4.663, 6.434, 4.96], [9.45, 2.031, 1.23], [2.383, 7.047, 2.469], [8.614, 1.93, 5.774], [2.419, 5.794, 9.265], [8.299, 7.627, 7.792], [1.851, 10.323, 1.508]], "N": [[10.272, 6.373, 5.703], [9.322, 0.495, 10.003], [7.741, 2.964, 10.306], [8.367, 4.293, 1.917], [5.917, 9.057, 0.347], [1.783, 7.972, 6.514], [0.197, 7.333, 8.76], [7.765, 2.323, 7.896], [8.496, 5.171, 7.606], [5.519, 4.182, 1.201], [4.371, 6.407, 7.704], [8.234, 8.721, 9.707], [6.297, 1.893, 4.886], [3.741, 0.924, 8.182], [7.015, 6.633, 1.126], [10.344, 0.367, 5.341], [8.691, 9.029, 4.38], [3.655, 8.869, 1.66], [8.504, 9.152, 1.64], [7.161, 6.954, 5.615], [3.569, 8.532, 4.275], [9.827, 2.37, 3.51], [1.046, 10.145, 8.186], [10.604, 5.005, 3.418], [2.174, 5.962, 4.618], [4.393, 2.359, 2.989], [0.09, 9.242, 0.04], [8.014, 4.227, 4.772], [1.149, 5.07, 7.21], [2.6, 4.009, 2.689], [6.222, 8.241, 3.12], [6.974, 1.844, 2.063], [1.701, 2.181, 7.483], [6.092, 4.527, 6.369]], "O": [[9.697, 6.627, 0.625], [5.208, 10.634, 3.304], [5.344, 4.449, 4.007], [6.717, 0.306, 9.321], [8.592, 6.685, 3.24], [9.903, 8.839, 6.827], [1.57, 6.887, 0.36], [3.718, 8.56, 9.414], [3.994, 3.775, 7.761], [4.263, 8.983, 6.795], [7.911, 10.447, 6.522], [4.406, 5.935, 2.453], [0.403, 3.264, 0.487], [4.547, 6.69, 0.064], [0.056, 7.92, 3.208], [1.263, 0.944, 10.25], [2.47, 10.552, 5.945], [6.09, 8.581, 8.352], [10.166, 3.49, 6.492], [6.229, 4.702, 8.947], [2.6, 1.75, 1.225], [1.689, 1.234, 3.467], [2.684, 3.223, 9.774], [10.494, 10.551, 2.693], [1.588, 3.357, 5.021]], "Si": [[7.482, 7.819, 4.235], [6.949, 8.346, 1.518], [4.353, 8.359, 0.218], [5.464, 5.869, 1.151], [0.243, 10.608, 9.603], [0.594, 8.552, 7.647], [6.332, 3.55, 4.955], [9.11, 9.573, 0.071], [5.82, 1.451, 3.256], [9.194, 3.906, 3.448], [6.985, 3.259, 1.188], [7.599, 3.812, 8.692], [0.067, 1.063, 3.915], [4.565, 8.023, 8.071], [9.238, 9.922, 5.787], [1.544, 4.564, 3.899], [2.765, 2.277, 2.765], [1.666, 2.452, 0.079], [3.195, 2.495, 8.356], [8.514, 5.955, 1.537], [2.24, 0.509, 7.425], [4.433, 4.103, 2.65], [0.199, 7.458, 10.447], [7.555, 5.36, 6.035], [1.355, 6.395, 6.008], [2.975, 9.016, 5.746], [6.741, 9.398, 9.617], [1.1, 3.403, 6.557], [4.63, 9.136, 3.113], [9.609, 9.187, 2.967], [10.15, 6.545, 3.989], [10.086, 5.108, 6.917], [5.147, 4.922, 7.726], [7.926, 1.45, 9.346]]}}, "run_times": ["melt and quench on the learned potential PET-MAD-S 1.6 (with VASP's single points, to correct its pressure), 6 runs (99 to 104 atoms): 3,250 to 8,914 s each on 4 vCPUs (AMD EPYC, Intel Xeon).", "r²SCAN+rVV10 relaxation in VASP, 6 runs (99 to 104 atoms): 212 to 688 s each on 16 vCPUs (AMD EPYC, Intel Xeon).", "r²SCAN response to a field in VASP, 4 runs (101 to 104 atoms): 984 to 1,497 s each on 16 vCPUs (AMD EPYC, Intel Xeon).", "r²SCAN+rVV10 force constants in VASP, 4 runs (101 to 104 atoms): 544 to 842 s each on 16 vCPUs (AMD EPYC).", "r²SCAN+rVV10 elastic constants in VASP, 6 runs (99 to 104 atoms): 649 to 1,099 s each on 16 vCPUs (AMD EPYC).", "HSE06 levels in VASP, 4 runs (101 to 104 atoms): 145 to 212 s each on 16 vCPUs (AMD EPYC).", "r²SCAN optical spectrum in VASP, 4 runs (101 to 104 atoms): 595 to 949 s each on 16 vCPUs (AMD EPYC)."]}